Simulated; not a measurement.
{"formula": "SnSbF5", "space_group": "Cc", "property": "Mössbauer parameters", "of": {"nucleus": "119Sn"}, "method": {"name": "r²SCAN", "program": "dft", "known_error": "In our tests its isomer shifts missed 27 measured ones by 0.12 mm/s on average, and its splittings were typically a quarter off, and too large for tin(II)."}, "notes": ["The parameters are for atoms at rest. Velocities are for the γ ray of 23.87 keV. The splitting has the sign of eQVzz, for the excited level's tabulated quadrupole moment Q of −132 mb (Stone, IAEA, INDC(NDS)-0833, 2021).", "The isomer shift is against CaSnO₃ or SnO₂, from the density at the nucleus by a straight line that is fitted to the measured shifts of 27 sites. How well it ranks similar crystals hasn't been tested.", "Spin–orbit coupling is left out, which can move the gradients at and beside Sn and Sb. In our tests it moved some heavy elements' by next to nothing, and Bi's in Bi₂Se₃ by over half.", "The remaining notes are on the crystal's structure and ground state.", "The gap of a halide in r²SCAN is typically 25 to 35% too narrow, by our tests."], "caution": "The crystal's structure or ground state is in some doubt; see the notes after the results.", "values": {"sites": {"Sn": {"isomer_shift_mm_per_s": 3.57, "quadrupole_splitting_mm_per_s": 1.49, "Vzz_1e21_V_per_m2": -17.8, "asymmetry": 0.27, "Vzz_axis": "at 49° to its shortest bond (to F)"}}}, "structure": {"cell": {"a": 7.699, "b": 6.917, "c": 9.104, "beta": 101.02}, "sites": [["Sn", "4a", 0, 0.0091, 0], ["Sb", "4a", -0.0103, 0.5242, 0.7882], ["F", "4a", 0.0809, 0.2272, 0.8633], ["F", "4a", -0.0393, 0.2125, 0.1642], ["F", "4a", 0.1152, 0.4486, 0.6352], ["F", "4a", 0.2395, 0.6439, 0.8765], ["F", "4a", 0.2755, 0.0657, 0.1148]], "relaxed_in": "r²SCAN", "starting_structure": "a calculated one from the Alexandria database"}, "ground_state": {"method": "r²SCAN", "program": "dft", "energy_above_hull_meV_per_atom": 33, "magnetic_order": "none"}, "notes_on_the_results": {"notes": ["By Löwdin's projections, Sn's valence shell holds 1.80 s and 1.07 p electrons, of which the p orbital along the axis of Vzz holds 0.49 electrons, and the two across it 0.29 each on average. These counts move charge from anions to cations, so they compare only between sites with like neighbours, and to about 0.03 electron. In our tests such counts followed large changes of a gradient, but not always those of about 10%. In a few test crystals an s electron was worth about +3.6 mm/s of shift, and a p electron −0.4.", "The remaining notes are on the crystal's structure and ground state.", "The crystal's relaxation moved far from the starting structure.", "The crystal lies 33 meV per atom above another structure of this formula, one built by analogy with a form of BaSbF₅, in space group Pbcm."]}, "run_times": {"this_property": ["r²SCAN single point with electric field gradients (14 atoms, 147 k-points): 23 s on 4 vCPUs (AMD EPYC).", "r²SCAN single point (14 atoms, 147 k-points): 40 s on 4 vCPUs (AMD EPYC).", "Together these used 4.2 vCPU-minutes."]}}